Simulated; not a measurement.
{"material": "I4/mmm Pt₂Si(112) on Pm-3m ScAl₃(110)", "family": "joints between two conductors", "design": {"substrate": "ScAl3", "film": "Pt2Si", "fit": 1}, "method": "One abrupt interface between two stoichiometric slabs in vacuum, at 0 K, with the film strained to the substrate. Indices are on the axes of each space group's standard setting. Each crystal was relaxed beforehand in r²SCAN+rVV10 in VASP. The learned potential PET-MAD ranked its faces and endings, and with D3 chose the arrangement, and but for magnetic metals and some other magnets set the film's thinning and inner displacements and each slab's far face, which DFT holds as they are. r²SCAN+rVV10 in our DFT code (PAW, 480 eV, dipole correction) relaxed up to 6 Å on each side of the interface, and the same atoms of each slab alone, for up to three pairs of endings. The values are those of the pair with the highest work of separation less the cost of its two cuts, which is the potential's less what the bare slabs gain in DFT.", "check_against_measurements": {"summary": "The works were compared with published values for 30 pairs. The 6 pairs of solid elements, whose values rest on estimated surface energies, were 0.27 J/m² off (root mean square), but the 24 of a metal on a carbide, nitride or boride, mostly measured as liquid drops and then raised by 28% (the median by which the solid metals' calculated surface energies exceed their liquids' measured surface tensions), were 1.3 J/m² too high on average, and their differences hardly beat predicting none (1.15 against 1.26 J/m²). The work functions of 41 faces, nearly all of elements, were 0.31 eV off, and 0.11 eV too low on average. Works between other compounds, and the distance, are unchecked. About a fifth of the library was added after this comparison: most of its magnets, ordered alloys and semimetals, every crystal of over 24 atoms, and those with Pr, Nd or a noble gas.", "properties": {"work of separation": {"bar": "missed, with an error in a change of 1.18 J/m², against a bar of 0.45 and 1.44 for predicting no change", "least_change_taken_as_resolved": "1.45 J/m²"}, "contact potential": {"bar": "missed, with an error in a change of 0.41 eV, against a bar of 0.30 and 0.82 for predicting no change", "least_change_taken_as_resolved": "0.45 eV"}}}, "warnings": ["Nothing tests how far the two crystals would react in time, or whether this interface could be grown. Other faces, endings or oxygen contents can give very different values."], "caution": "Some of these results are doubtful; see the notes after them.", "substrate": {"formula": "ScAl3", "space_group": "Pm-3m", "lattice_lengths_A": [4.079, 4.079, 4.079], "face": "(110)", "cells_in_the_ending": 1, "outer_planes_before_relaxing": "ScAl, Al₂ at 1.4 Å, ScAl at 2.9 Å", "on_the_relaxed_bare_face": "each element's outermost atom lies at a depth of 0.0 Å for Sc and 0.0 Å for Al", "bare_work_function_eV": 3.59}, "film": {"formula": "Pt2Si", "space_group": "I4/mmm", "lattice_lengths_A": [3.938, 3.938, 5.954], "face": "(112)", "cells_in_the_ending": 1, "outer_planes_before_relaxing": "Pt₂Si, Pt₂Si at 2.0 Å", "on_the_relaxed_bare_face": "each element's outermost atom lies at a depth of 0.0 Å for Si and 0.2 Å for Pt", "note": "The lattice lengths are the unstrained crystal's, and the bare levels the strained film's.", "bare_work_function_eV": 5.32}, "fit": "1 cell of Pt₂Si(112) on 1 of ScAl₃(110), with [11-1] along [001], in 23.5 Å² and 34 atoms; the film is strained by +3.6% and +0.1% in the plane and −1.8% along its normal", "values": {"work_of_separation_J_per_m2": 3.17, "shortest_distance_across_A": 2.42, "contact_potential_eV": 1.73}, "standard_errors": {}, "definitions": {"work_of_separation_J_per_m2": "The energy to part the interface into two relaxed slabs, with the film still strained.", "shortest_distance_across_A": "The shortest distance between an atom of the substrate and one of the film.", "contact_potential_eV": "The film's work function less the substrate's, on the bare faces that join."}, "search": ["the learned potential PET-MAD, with D3's dispersion, relaxed 32 placings of 2 pairs of endings, and has a work of separation of 3.54 J/m² for this one", "ScAl₃ ends, before relaxing and in one cell of its face, in ScAl, Al₂ at 1.4 Å, ScAl at 2.9 Å", "Pt₂Si ends, before relaxing and in one cell of its face, in Pt₂Si, Pt₂Si at 2.0 Å"], "other_endings": ["in the same DFT with ScAl₃ ending in Al₂, ScAl at 1.4 Å, Al₂ at 2.9 Å, which ranks 0.36 J/m² behind: contact potential +1.23 eV and work of separation 2.81 J/m², with a bare work function of 4.10 eV for ScAl₃ and Si–Al nearest across (its joined cell's furthest atom, of Si, moved 0.39 Å)"], "bonding": "shortest distance across 2.42 Å (Si–Al, the film's atom first); contacts within 1.17 times their covalent radii and 0.7 Å of both atoms' shortest: Si–Al 4.2 per nm² at 2.42 Å, Pt–Sc 17.0 per nm² at 2.61–3.15 Å, Pt–Al 17.0 per nm² at 2.67–2.96 Å", "structure": {"cell_A": [[4.079, 0.0, 0.0], [0.0, 5.769, 0.0], [0.0, 0.0, 35.84]], "symbols": "Al Al Sc Al Al Al Sc Al Al Al Sc Al Al Al Sc Al Pt Pt Si Pt Pt Si Pt Pt Si Pt Pt Si Pt Pt Si Pt Pt Si", "substrate_atoms": 16, "positions_from_the_learned_potential_A": [[2.04, 1.38, 7.06], [2.04, 4.39, 7.06], [4.08, 2.88, 8.48], [4.07, 5.77, 8.25], [2.04, 4.34, 9.87], [2.04, 1.43, 9.87], [4.08, 0.0, 11.32], [4.08, 2.88, 11.34], [2.04, 1.41, 12.79], [2.04, 4.34, 12.77], [0.0, 2.88, 14.16], [4.08, 5.76, 14.27], [2.04, 4.31, 15.64], [2.04, 1.36, 15.71], [4.04, 5.65, 17.3], [0.04, 2.71, 16.86], [3.94, 1.79, 28.66], [3.94, 4.82, 28.67], [1.9, 0.42, 28.78], [1.9, 4.73, 26.75], [1.9, 1.89, 26.75], [3.94, 3.31, 26.84], [3.93, 1.86, 24.81], [3.93, 4.76, 24.81], [1.89, 0.42, 24.81], [1.9, 4.76, 22.84], [1.89, 1.87, 22.84], [3.94, 3.3, 22.86], [3.94, 1.78, 20.93], [3.95, 4.79, 20.95], [1.9, 0.46, 20.68], [1.93, 4.65, 18.86], [2.08, 1.72, 18.36], [3.97, 3.29, 19.16]], "relaxed_positions_A": [[2.04, 1.38, 7.06], [2.04, 4.39, 7.06], [4.08, 2.88, 8.48], [4.07, 5.77, 8.25], [2.04, 4.34, 9.87], [2.04, 1.43, 9.87], [4.08, 0.0, 11.32], [4.08, 2.88, 11.34], [2.06, 1.42, 12.79], [2.06, 4.33, 12.79], [0.05, 2.88, 14.2], [4.13, 5.76, 14.26], [2.08, 4.31, 15.61], [2.12, 1.37, 15.7], [4.03, 5.64, 17.23], [0.27, 2.72, 16.98], [3.53, 1.76, 28.72], [3.53, 4.79, 28.72], [1.49, 0.39, 28.84], [1.49, 4.7, 26.81], [1.49, 1.85, 26.81], [3.53, 3.27, 26.9], [3.52, 1.82, 24.87], [3.53, 4.72, 24.87], [1.48, 0.39, 24.87], [1.5, 4.73, 22.89], [1.48, 1.84, 22.9], [3.53, 3.27, 22.92], [3.57, 1.74, 20.99], [3.57, 4.75, 21.01], [1.53, 0.45, 20.68], [1.61, 4.52, 18.91], [2.27, 1.53, 18.36], [3.67, 3.27, 19.23]], "largest_force_eV_per_A": 0.022}, "notes_on_the_results": {"warnings": ["The joined cell has rearranged, moving an atom of Pt in Pt₂Si by 1.3 Å, and another search could end elsewhere."]}, "run_times": ["structure search with the learned potential PET-MAD and D3 (34 atoms): 153 s on 16 vCPUs (AMD EPYC).", "r²SCAN+rVV10 relaxation of a slab in our DFT code, 5 runs (16 to 34 atoms): 25 to 122 s each on 16 vCPUs (Intel Xeon).", "r²SCAN+rVV10 single point of a slab in our DFT code, 5 runs (16 to 34 atoms): 13 to 78 s each on 16 vCPUs (AMD EPYC, Intel Xeon)."]}